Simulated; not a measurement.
{"formula": "Ba2CaAl2P4", "space_group": "C2/m", "property": "infrared spectrum", "method": {"name": "r²SCAN+rVV10, from the harmonic vibrations at Γ and the Born charges, with the response to a field in r²SCAN", "program": "dft", "known_error": "In our tests of r²SCAN on 200 measured infrared and Raman lines of 41 crystals, half of the frequencies were within 1.6% and nine in ten within 7%, soft ones worst, but no intensity was compared with a measurement."}, "notes": ["By symmetry, the optical modes are 8Ag + 4Bg, seen in Raman spectra alone; and 4Au + 8Bu, seen in infrared spectra alone.", "Only a few kinds of bond are examined in naming a mode's motion, so it may also stretch others.", "The lines are at their harmonic, transverse frequencies. Stability away from Γ wasn't calculated. Intensities are areas, averaged over directions and for a mole of the formula as it's written. A relative one has the largest as 100, and is null where symmetry forbids the line. Brackets give the direction of the field that is absorbed. Only the main shares of the kinetic energy are given."], "caution": "Some of these results are doubtful; see the notes after them.", "structure": {"cell": {"a": 15.568, "b": 4.015, "c": 7.581, "beta": 109.69}, "sites": [["Ba", "4i", 0.1233, 0, 0.5421], ["Ca", "2a", 0, 0, 0], ["Al", "4i", 0.329, 0, 0.0229], ["P", "4i", 0.2109, 0, 0.1747], ["P", "4i", 0.4723, 0, 0.2469]], "relaxed_in": "r²SCAN+rVV10", "starting_structure": "a calculated one from the Alexandria database"}, "values": {"infrared_active_lines": 12, "strongest_line_cm-1": 319, "its_intensity_km_per_mol": 1104, "total_intensity_km_per_mol": 5287, "highest_polar_longitudinal_frequency_cm-1": 470, "lines": [{"frequency_cm-1": 57, "symmetry": "Bg", "relative_intensity": null, "raman_active": true, "kinetic_energy": "Ba 100%"}, {"frequency_cm-1": 78, "symmetry": "Ag", "relative_intensity": null, "raman_active": true, "kinetic_energy": "Ba 99%"}, {"frequency_cm-1": 90, "symmetry": "Bu (⊥ b)", "relative_intensity": 3, "raman_active": false, "kinetic_energy": "Ba 37%, P 22%, Ca 20%"}, {"frequency_cm-1": 95, "symmetry": "Au (∥ b)", "relative_intensity": 12, "raman_active": false, "kinetic_energy": "Ba 43%, P 27%, Al 18%"}, {"frequency_cm-1": 102, "symmetry": "Ag", "relative_intensity": null, "raman_active": true, "kinetic_energy": "Ba 94%"}, {"frequency_cm-1": 129, "symmetry": "Bu (⊥ b)", "relative_intensity": 39, "raman_active": false, "kinetic_energy": "P 49%, Ba 32%, Al 18%"}, {"frequency_cm-1": 153, "symmetry": "Au (∥ b)", "relative_intensity": 0, "raman_active": false, "kinetic_energy": "P 49%, Ca 37%"}, {"frequency_cm-1": 159, "symmetry": "Bu (⊥ b)", "relative_intensity": 19, "raman_active": false, "kinetic_energy": "Ca 50%, P 31%, Ba 17%"}, {"frequency_cm-1": 165, "symmetry": "Bg", "relative_intensity": null, "raman_active": true, "kinetic_energy": "P 67%, Al 33%"}, {"frequency_cm-1": 172, "symmetry": "Ag", "relative_intensity": null, "raman_active": true, "kinetic_energy": "P 64%, Al 32%"}, {"frequency_cm-1": 188, "symmetry": "Bu (⊥ b)", "relative_intensity": 28, "raman_active": false, "kinetic_energy": "Ca 55%, P 40%"}, {"frequency_cm-1": 191, "symmetry": "Ag", "relative_intensity": null, "raman_active": true, "kinetic_energy": "P 72%, Al 27%"}, {"frequency_cm-1": 217, "symmetry": "Bg", "relative_intensity": null, "raman_active": true, "kinetic_energy": "P 94%"}, {"frequency_cm-1": 245, "symmetry": "Au (∥ b)", "relative_intensity": 64, "raman_active": false, "kinetic_energy": "P 57%, Ca 42%"}, {"frequency_cm-1": 251, "symmetry": "Bu (⊥ b)", "relative_intensity": 53, "raman_active": false, "kinetic_energy": "P 49%, Ca 48%"}, {"frequency_cm-1": 258, "symmetry": "Ag", "relative_intensity": null, "raman_active": true, "kinetic_energy": "P 62%, Al 36%"}, {"frequency_cm-1": 284, "symmetry": "Ag", "relative_intensity": null, "raman_active": true, "kinetic_energy": "P 67%, Al 32%", "motion": "stretches Al–P"}, {"frequency_cm-1": 299, "symmetry": "Bu (⊥ b)", "relative_intensity": 8, "raman_active": false, "kinetic_energy": "P 82%"}, {"frequency_cm-1": 304, "symmetry": "Ag", "relative_intensity": null, "raman_active": true, "kinetic_energy": "P 94%", "motion": "stretches Al–P"}, {"frequency_cm-1": 317, "symmetry": "Bg", "relative_intensity": null, "raman_active": true, "kinetic_energy": "Al 62%, P 38%", "motion": "stretches Al–P"}, {"frequency_cm-1": 319, "symmetry": "Au (∥ b)", "relative_intensity": 100, "raman_active": false, "kinetic_energy": "Al 57%, P 42%", "motion": "stretches Al–P"}, {"frequency_cm-1": 354, "symmetry": "Bu (⊥ b)", "relative_intensity": 56, "raman_active": false, "kinetic_energy": "Al 55%, P 42%", "motion": "stretches Al–P"}, {"frequency_cm-1": 432, "symmetry": "Bu (⊥ b)", "relative_intensity": 97, "raman_active": false, "kinetic_energy": "Al 64%, P 35%", "motion": "stretches Al–P"}, {"frequency_cm-1": 450, "symmetry": "Ag", "relative_intensity": null, "raman_active": true, "kinetic_energy": "Al 65%, P 35%", "motion": "stretches Al–P"}]}, "ground_state": {"method": "r²SCAN+rVV10", "program": "dft", "energy_above_hull_meV_per_atom": 6, "magnetic_order": "none"}, "notes_on_the_results": {"notes": ["The second strongest line, at 432 cm⁻¹, is 97% as strong as the strongest, so a small error could make them change places.", "The Born charges, as means over directions and each element's atoms, are 2.77 for Ba, 2.26 for Ca, 2.10 for Al and −3.00 for P. A line's dipole needn't follow from the mean Born charges, since their principal values run from 2.28 to 3.34 for Ba, from 1.34 to 3.17 for Ca, from 1.06 to 2.73 for Al and from −3.63 to −2.40 for P.", "The remaining notes are on the crystal's structure and ground state.", "At its size, the gap in r²SCAN+rVV10 is typically 20 to 40% too narrow, by our tests, and can be under half the real one."]}, "run_times": {"this_property": ["r²SCAN+rVV10 finite-difference Γ-point phonons with their ground state (9 atoms, 200 k-points): 89 s on 16 vCPUs (AMD EPYC).", "r²SCAN DFPT permittivity and Born charges with their ground state (9 atoms, 200 k-points, 945-point k-mesh for the density and further k-points of its own for the field's response): 68 s on 16 vCPUs (AMD EPYC).", "Together these used 42 vCPU-minutes."]}}